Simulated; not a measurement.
{"formula": "PbCdSnBr6", "space_group": "P4_2nm", "property": "relaxed structure and formation energy", "method": {"name": "r²SCAN+rVV10", "program": "dft"}, "notes": ["A learned potential took the relaxation's first steps, and DFT finished it. No distortion of lower symmetry was looked for, except any that an order of spins or orbitals brings, so the crystal may be unstable against one.", "The values with spin–orbit coupling rest on a further run, with no atom moved. All the others leave it out. In our tests on four compounds of Pb, formation energies lay 0.12 eV per atom below measured enthalpies on average without the coupling, and 0.03 below with it.", "The hull is built from a list of measured and predicted phases of these elements, in the same method. Most of those were relaxed by a learned potential and then loosely by DFT, which in a few left the potential's cell as it was.", "Without spin–orbit coupling, which lowers free atoms of Tl, Pb, Bi and Po, the cohesive energy is too high.", "A label such as Br1 counts that element's sites, in the structure's order.", "Our list of phases has no other structure of this formula, so none was compared.", "Without spin–orbit coupling, the gap in r²SCAN+rVV10 of a halide of Tl or Pb is typically about 10% too narrow.", "With spin–orbit coupling a gap in r²SCAN+rVV10 is usually too narrow, so it needn't be nearer the real one than the gap without."], "structure": {"cell": {"a": 6.869, "c": 13.038}, "sites": [["Pb", "2a", 0, 0, 0], ["Cd", "2a", 0, 0, 0.3335], ["Sn", "2a", 0, 0, 0.6677], ["Br", "4c", 0.1907, 0.1907, 0.4921], ["Br", "4c", 0.1956, 0.1956, 0.1786], ["Br", "4c", 0.2136, 0.2136, 0.8315]], "relaxed_in": "r²SCAN+rVV10", "before_relaxation": {"source": "a calculated one from the Alexandria database", "space_group": "P4_2nm", "cell": {"a": 6.978, "c": 13.276}, "sites": [["Pb", "2a", 0, 0, 0], ["Cd", "2a", 0, 0, 0.3337], ["Sn", "2a", 0, 0, 0.6683], ["Br", "4c", 0.1894, 0.1894, 0.4925], ["Br", "4c", 0.194, 0.194, 0.1784], ["Br", "4c", 0.2104, 0.2104, 0.8314]]}}, "values": {"formation_energy_eV_per_atom": -0.913, "energy_above_hull_meV_per_atom": 66, "cohesive_energy_eV_per_atom": 2.78, "band_gap_eV": 2.34, "gap_is_direct": false, "least_direct_gap_eV": 2.43, "density_g_per_cm3": 4.95, "volume_Å3_per_atom": 34.17, "magnetic_order": "none", "formation_energy_with_spin_orbit_eV_per_atom": -0.876, "band_gap_with_spin_orbit_eV": 2.06, "least_direct_gap_with_spin_orbit_eV": 2.12, "dimensions_of_bonding": 3, "is_polar": true, "nearest_neighbours_Å": {"Cd–Br": 2.77, "Sn–Br": 2.95, "Pb–Br": 3.0}, "neighbours": {"Pb": "6 Br (2 at 3.00, 2 at 3.01 and 2 at 3.02 Å) [PbBr₆ octahedron, angles 78 to 97°]", "Cd": "6 Br (2 at 2.77 and 4 at 2.78 Å) [CdBr₆ octahedron, angles 84 to 95°]", "Sn": "6 Br (2 at 2.95, 2 at 2.96 and 2 at 2.98 Å) [SnBr₆ octahedron, angles 78 to 97°]", "Br1": "1 Cd at 2.78 Å, 1 Sn at 2.95 Å and 1 Pb at 3.01 Å", "Br2": "1 Cd at 2.77 Å, 1 Sn at 2.96 Å and 1 Pb at 3.00 Å", "Br3": "1 Cd at 2.78 Å, 1 Sn at 2.98 Å and 1 Pb at 3.02 Å"}, "lowest_mixture_of_other_formulas": [{"formula": "CdBr2", "space_group": "P6_3mc", "share_of_atoms": 0.333, "formation_energy_eV_per_atom": -1.048, "structure_is_from": "the Materials Project"}, {"formula": "PbBr2", "space_group": "Pnma", "share_of_atoms": 0.333, "formation_energy_eV_per_atom": -1.055, "structure_is_from": "the Materials Project"}, {"formula": "SnBr2", "space_group": "Pnma", "share_of_atoms": 0.333, "formation_energy_eV_per_atom": -0.832, "structure_is_from": "the Materials Project"}], "energy_above_that_mixture_meV_per_atom": 66}, "notes_on_the_results": {"notes": ["Through its 6 Br, Pb shares edges with 1 Cd and 1 Sn, and corners with 4 Cd and 4 Sn. Through its 6 Br, Cd shares edges with 1 Pb and 1 Sn, and corners with 4 Pb and 4 Sn. Through its 6 Br, Sn shares edges with 1 Pb and 1 Cd, and corners with 4 Pb and 4 Cd.", "The formation energy is relative to fcc Pb, hcp Cd, grey Sn and solid Br₂.", "No moments survive from a start with parallel spins.", "The band gap is indirect, from a point near k = (0.2, 0, 0) to a point near k = (0.28, 0.28, 0.08). At their nearest, the two edges' k-points lie 0.27 Å⁻¹ apart. The least direct gap lies at a point near k = (0.25, 0.25, 0.01). Here k is in the reciprocal axes of the conventional cell."], "on_the_method": {"known_error": "On compounds with a large volume per atom in our tests, it missed measured formation enthalpies by 0.06 eV per atom and volumes by 1.7% on average. Its competing phases and elements may have used any of our builds. Put on one zero, their energies agreed within 0.13 meV per atom in nine of ten, but about one magnetic run in fifty ended in another state."}}, "run_times": {"relaxation_and_ground_state": ["The learned potential PET-MAD, first guess at the structure, which DFT may not use (18 atoms): 8 s on 4 vCPUs (AMD EPYC).", "r²SCAN+rVV10 single point, 3 runs (18 atoms): from 20 s (18 k-points) to 43 s (64 k-points) on 4 vCPUs (Intel Xeon), summing to 93 s.", "r²SCAN+rVV10 relaxation (18 atoms, 16 k-points, 6 steps): 19 s on 16 vCPUs (Intel Xeon).", "r²SCAN+rVV10 single point with band energies, 2 runs (18 atoms, 16 k-points): 22 s (bands at 32 k-points) and 23 s (bands at 25 k-points) on 16 vCPUs (Intel Xeon).", "r²SCAN+rVV10 single point with band energies (18 atoms, 16 k-points, bands at 11 k-points): 47 s on 4 vCPUs (Intel Xeon).", "r²SCAN+rVV10+SOC single point with band energies, 2 runs (18 atoms, 18 k-points): 17 s (with a search for the band edges over many further k-points) and 35 s (bands at 15 k-points) on 16 vCPUs.", "Together these used 41 vCPU-minutes."]}}